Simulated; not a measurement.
{"formula": "Ti5Rh6Ge", "space_group": "P2/m", "property": "orbital make-up of the electronic states", "method": {"name": "r²SCAN, with Löwdin's projections of the states", "program": "our DFT code", "known_error": "In our tests on 61 crystals, our DFT code and VASP agreed within 0.05 eV on a centre and 1 point on a share nine times in ten, but another choice of orbitals often changes a share by 10 to 60% of itself, and typically moves a centre by 0.1 eV, or by 0.3 for an early metal's d and 0.7 for a metal's p."}, "notes": ["Our DFT code projects the states on free atoms' orbitals, made orthogonal by Löwdin's method, and our own script averages over energy, so counts and shares are approximate.", "A shell's centre is the mean energy of the middle 80% of its filled states, over all its element's atoms, and its marks are the means around their 10% and 90% points. Its count includes its share of the bonds, so a formally empty shell has one too.", "Energies are from the Fermi level, and states are counted down to −12 eV, or −17 for Ti 3d, Ge 4s and Ge 4p. A shell may have gaps between its marks, so its centre is a mean and needn't be a level. Weight in a distant band can pull a mark far out, and the centre too.", "Densities of states are of both spins, and are converged to about 5%, except beside narrow peaks and in dips. Those at the Fermi level are averaged over about 0.1 eV, so beside a steep edge they take in its tail.", "The rest of the states lies in shells that aren't named, such as most elements' outer s, or in no orbital, as between the atoms. Most metals' empty p shells aren't projected on, so their neighbours' counts and shares take in part of that weight.", "The remaining notes are on the crystal's structure and ground state.", "r²SCAN can give a metal moments that are too large, or that the real one lacks, and can choose the wrong order."], "values": {"filled_shells": {"Ti 3d": {"electrons_per_atom": 2.8, "centre_eV": -2.42, "lower_mark_eV": -4.8, "upper_mark_eV": -0.4}, "Rh 4d": {"electrons_per_atom": 8.3, "centre_eV": -3.31, "lower_mark_eV": -4.9, "upper_mark_eV": -1.7}, "Ge 4s": {"electrons_per_atom": 1.4, "centre_eV": -9.96, "lower_mark_eV": -10.7, "upper_mark_eV": -3.4}, "Ge 4p": {"electrons_per_atom": 3.0, "centre_eV": -4.52, "lower_mark_eV": -6.3, "upper_mark_eV": -1.1}}, "states_at_the_fermi_level_per_eV_per_atom": 0.35, "mean_states_per_eV_per_atom_in_ranges_from_the_fermi_level": {"−1.5 to 0 eV": 0.57, "−0.3 to 0 eV": 0.41, "0 to 0.3 eV": 0.36, "0 to 1.5 eV": 1.07}, "shares_at_the_fermi_level_percent": {"Ti 3d": 56, "Rh 4d": 26, "Ge 4p": 4, "the rest": 14}, "states_at_the_fermi_level_per_eV_per_atom_of_its_element": {"Ti 3d": 0.47, "Rh 4d": 0.18, "Ge 4s": 0.005, "Ge 4p": 0.16}}, "structure": {"cell": {"a": 4.455, "b": 5.878, "c": 6.786, "beta": 101.57}, "sites": [["Ti", "1a", 0, 0, 0], ["Ti", "2m", 0.3612, 0, 0.6494], ["Ti", "2n", 0.366, 0.5, 0.6537], ["Rh", "2j", 0.5, 0.2486, 0], ["Rh", "4o", 0.1173, 0.2511, 0.3144], ["Ge", "1b", 0, 0.5, 0]], "relaxed_in": "r²SCAN", "starting_structure": "a calculated one from the Alexandria database"}, "ground_state": {"method": "r²SCAN", "program": "our DFT code", "energy_above_hull_meV_per_atom": 23, "magnetic_order": "antiferromagnetic"}, "notes_on_the_results": {"notes": ["Within 1.5 eV of the Fermi level the density of states, per eV and atom and averaged over about 0.1 eV, is highest (1.52) at +1.05 eV. Within 1.5 eV of the Fermi level it is lowest (0.33) at +0.05 eV."]}, "run_times": {"this_property": ["Our DFT code, r²SCAN single point with density of states (24 atoms, 180 k-points, 880-point k-mesh for the density of states, spin-polarised): 11 min on 16 vCPUs (AMD EPYC)."]}}